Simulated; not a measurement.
{"formula": "CsNaNpCl6", "space_group": "P-31c", "property": "effective masses", "method": {"name": "r²SCAN+rVV10 without spin–orbit coupling or phonons, as the bare bands' conductivity masses, averaged over each edge's carriers at 300 K", "program": "The DFT code and BoltzTraP2 26.3.1"}, "notes": ["A carrier's mass is the harmonic mean over directions.", "The distance to the next band is the least at one k-point, among the states within 0.1 eV of the edge.", "A density-of-states mass is that of one band with both spins which would hold as many carriers.", "Spin–orbit coupling splits a degenerate valence top, and can make the holes' density-of-states mass lighter.", "The moments are held in their order, which a real crystal may have lost at 300 K. Another order, even of nearly the same energy, can halve or double a heavy mass.", "Values are capped at 50 mₑ. A heavier mass is only rough, and the interpolation's noise can make it far too light.", "In reality an actinide's 5f bands are much changed by spin–orbit coupling and by correlation, which are left out, so the figures for any edge that is made of them are only a rough guide.", "The remaining notes are on the crystal's structure and ground state.", "A partly filled 5f shell has several states in r²SCAN, and a calculation can end in one that is up to 0.1 eV per atom above the lowest, with another gap and another ranking of the magnetic orders.", "The ground state's moments on neptunium are the spins alone, without the orbital moments that spin–orbit coupling brings. The real moments on neptunium, and their order, may be quite different, or they may vanish.", "r²SCAN puts the filled 5f levels of neptunium too high and the empty ones too low, so the real gap may be much wider than r²SCAN's, as it was by 1.5 to 2 eV in our tests of three dioxides.", "With spin–orbit coupling a gap in r²SCAN+rVV10 is usually too narrow, so it needn't be nearer the real one than the gap without.", "r²SCAN+rVV10 can choose the wrong magnetic order, or give one to a crystal that really has none."], "caution": "Some of these results are doubtful; see the notes after them.", "values": {"electron_mass_mₑ": "over 50", "electron_masses_by_direction_mₑ": {"in the ab plane": "over 50", "along c": "over 50"}, "electron_density_of_states_mass_mₑ": 22, "effective_density_of_conduction_states_at_300_K_per_cm3": 2.6e+21, "conduction_bottom_at": "Γ", "distance_to_the_next_conduction_band_of_its_spin_eV": 0.0, "distance_to_the_conduction_bottom_of_the_other_spin_eV": 0.47, "hole_mass_mₑ": "over 50", "hole_masses_by_direction_mₑ": {"in the ab plane": "over 50", "along c": "over 50"}, "hole_density_of_states_mass_mₑ": 26, "effective_density_of_valence_states_at_300_K_per_cm3": 3.2e+21, "valence_top_at": "Γ", "distance_to_the_next_valence_band_of_its_spin_eV": 0.0, "distance_to_the_valence_top_of_the_other_spin_eV": 1.2}, "structure": {"cell": {"a": 7.018, "c": 15.045}, "sites": [["Cs", "2b", 0, 0, 0], ["Na", "2c", "1/3", "2/3", 0.25], ["Np", "2d", "2/3", "1/3", 0.25], ["Cl", "12i", 0.0169, 0.3774, 0.6495]], "relaxed_in": "r²SCAN+rVV10", "starting_structure": "a calculated one from the Alexandria database"}, "ground_state": {"method": "r²SCAN+rVV10", "program": "dft", "energy_above_hull_meV_per_atom": 41, "magnetic_order": "ferromagnetic", "kind_of_order_is_decided_in_this_method": false}, "notes_on_the_results": {"notes": ["Electrons, whose edge lies at Γ: 91 mₑ in the ab plane and 110 along c, with a harmonic mean of 98. Their density-of-states mass, that of one band with both spins which would hold as many carriers as all their valleys do, is 22.3 mₑ. At the edge's own wavevector, the next band of its spin lies 0.06 eV higher. Among the states within 0.1 eV of the edge, that vertical distance falls to zero. The other spin's edge lies about 0.47 eV higher.", "Holes, whose edge lies at Γ: 160 mₑ in the ab plane and 180 along c, with a harmonic mean of 160. Their density-of-states mass, that of one band with both spins which would hold as many carriers as all their valleys do, is 25.6 mₑ. Two bands of one spin meet at the edge, to within 5 meV. The other spin's edge lies about 1.20 eV lower.", "The gap of these bands, 1.90 eV, is well under HSE06's, 3.76, so their edges may be other states than the real ones, or have other shapes.", "The interpolation failed our checks on a uniform k-mesh of 108 points, so these masses are from one of 294, with any finer points near the band edges.", "The remaining notes are on the crystal's structure and ground state.", "The magnetic order is undecided, since the lowest states are too close to rank with confidence. The spins lie 7.0 Å or more apart and hardly couple, so they would be paramagnetic at all but the lowest temperatures."], "on_the_method": {"known_error": "We have no test on magnets or on bands as narrow as its electrons' and holes', whose masses depend strongly on the functional, and whose real carriers often hop as small polarons."}}, "run_times": {"this_property": ["r²SCAN+rVV10 single point with band energies, 8 runs (18 atoms, 75 k-points, spin-polarised): from 40 s (bands at 17 k-points) to 8.6 min (bands at 320 k-points) on 16 vCPUs (Intel Xeon), summing to 24 min.", "BoltzTraP2, band interpolation and Boltzmann transport, 2 runs (18 atoms, 16 bands): 3 s (17 irreducible k-points) and 5 s (63 irreducible k-points) on 4 vCPUs.", "Together these used 6.3 vCPU-hours."]}}